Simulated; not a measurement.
{"formula": "Sr2GaBi5", "space_group": "I4mm", "property": "electric field gradients and quadrupole couplings", "method": {"name": "r²SCAN+rVV10", "program": "dft", "known_error": "In our tests on 74 crystals, 83 quadrupole couplings of various elements lay typically 10% from the measured ones, and within 25% four times in five, though small ones can be far off."}, "notes": ["The gradients are for atoms at rest. Vzz is the tensor's principal value of largest size. A coupling is the size of eQVzz/h, for the isotope's tabulated quadrupole moment Q (Stone, IAEA, INDC(NDS)-0833, 2021, and for Bi arXiv:2503.19488). A site's number counts its element's sites in the structure's order. The gradients are calculated with harder PAW data than usual, which can change the gradients at elements other than Bi by about a tenth.", "Spin–orbit coupling is left out, which can move the gradients at and beside Bi. In our tests it moved some heavy elements' by next to nothing, and Bi's in Bi₂Se₃ by over half."], "caution": "Some of these results are doubtful; see the notes after them.", "structure": {"cell": {"a": 6.891, "c": 10.437}, "sites": [["Sr", "4b", 0, 0.5, 0], ["Ga", "2a", 0, 0, 0.0599], ["Bi", "2a", 0, 0, 0.5037], ["Bi", "8c", 0.2485, 0.2485, 0.2504]], "relaxed_in": "r²SCAN+rVV10", "starting_structure": "a calculated one from the Alexandria database"}, "values": {"sites": {"Sr": {"Vzz_1e21_V_per_m2": -1.84, "asymmetry": 0.87, "isotope": "87Sr", "quadrupole_coupling_size_MHz": 13.6, "highest_NQR_line_MHz": 2.12}, "Ga": {"Vzz_1e21_V_per_m2": 1.45, "asymmetry": 0.0, "isotope": "69Ga", "quadrupole_coupling_size_MHz": 5.99, "highest_NQR_line_MHz": 2.99}, "Bi1": {"Vzz_1e21_V_per_m2": 66.6, "asymmetry": 0.0, "Vzz_axis": "along c", "isotope": "209Bi", "quadrupole_coupling_size_MHz": 679, "highest_NQR_line_MHz": 113}, "Bi2": {"Vzz_1e21_V_per_m2": 52.5, "asymmetry": 0.85, "Vzz_axis": "at 51° to its shortest bond (to Ga)", "isotope": "209Bi", "quadrupole_coupling_size_MHz": 536, "highest_NQR_line_MHz": 83.8}}}, "ground_state": {"method": "r²SCAN+rVV10", "program": "dft", "energy_above_hull_meV_per_atom": 87, "magnetic_order": "none"}, "notes_on_the_results": {"notes": ["By Löwdin's projections, Bi1's p orbital along the axis of Vzz holds 0.90 electrons, and the two across it 1.16 each on average; Bi2's p orbital along the axis of Vzz holds 0.92 electrons, and the two across it 1.13 each on average. These counts move charge from anions to cations, so they compare only between sites with like neighbours, and to about 0.03 electron. In our tests such counts followed large changes of a gradient, but not always those of about 10%.", "At Sr and Ga, a coarser mesh of k-points may change the gradient by up to a quarter, or by 0.04 × 10²¹ V/m² where it is small.", "Where the asymmetry is near 1, Vzz's sign and axis say little."]}, "run_times": {"this_property": ["r²SCAN+rVV10 single point with electric field gradients, 2 runs (8 atoms, 800 eV cutoff): 43 s (9×9×9 k-mesh) and 77 s (1,600 k-points) on 16 vCPUs (AMD EPYC).", "r²SCAN+rVV10 single point (8 atoms, 7×7×7 k-mesh): 43 s on 4 vCPUs (Intel Xeon).", "Together these used 35 vCPU-minutes."]}}